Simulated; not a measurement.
{"formula": "MnAu8Ga2", "space_group": "C2/m", "property": "magnetic ground state among collinear orders", "method": {"name": "r²SCAN", "program": "dft", "known_error": "On metals of V to Ni other than oxides and halides in our tests, it told rightly whether a magnet has a net moment or is an antiferromagnet in 82 of 96, made strong magnets' net moments 14% too large on average, and gave moments to 13 of 22 that have no magnetic order. Its competing phases and elements may have used any of our builds. Put on one zero, their energies agreed within 0.13 meV per atom in nine of ten, but about one magnetic run in fifty ended in another state."}, "notes": ["The moments are spins alone, and a site's is that within a sphere whose radius is about 0.4 of its atom's shortest bond.", "A label such as Au4 counts that element's sites, in the structure's order.", "The values with spin–orbit coupling rest on a further run, with no atom moved and the spins started along c. All the others leave it out.", "Plain r²SCAN's moments in the antiferromagnetic metals that we tested were about right where the measured ones are large, but 1 to 2 μB too high where those are about 2 μB or less. Plain r²SCAN also gives moments, small or large, to many metals that have no magnetic order."], "caution": "Some of these results are doubtful; see the notes after them.", "structure": {"cell": {"a": 15.186, "b": 4.017, "c": 6.57, "beta": 109.58}, "sites": [["Mn", "2a", 0, 0, 0], ["Au", "4i", 0.0927, 0, 0.4615], ["Au", "4i", 0.1749, 0, 0.9334], ["Au", "4i", 0.3445, 0, 0.7665], ["Au", "4i", 0.4613, 0, 0.2468], ["Ga", "4i", 0.2919, 0, 0.3361]], "relaxed_in": "r²SCAN", "starting_structure": "a calculated one from the Alexandria database"}, "values": {"magnetic_order": "antiferromagnetic", "kind_of_order_is_decided_in_this_method": false, "net_moment_μB_per_formula_unit": 0.0, "site_moments_μB": {"Mn": [4.32, -4.32], "Au4": [0.05, -0.05]}, "with_spin_orbit": {"sizes_of_spin_moments_μB": {"Mn": 4.31}}, "without_it_on_the_same_k_points": {"sizes_of_spin_moments_μB": {"Mn": 4.32}}, "list_of_orders": [{"order": "the ground state's order (spins opposed in none of the Mn–Mn pairs at 4.03 Å, all at 6.61 Å and none at 7.81 Å)", "energy_meV_per_magnetic_atom": -9.9}, {"order": "spins opposed in none of the Mn–Mn pairs at 4.03 Å, all at 6.61 Å and all at 7.81 Å", "energy_meV_per_magnetic_atom": -4.4}, {"order": "parallel spins", "energy_meV_per_magnetic_atom": 0}, {"order": "spins opposed in none of the Mn–Mn pairs at 4.03 Å, none at 6.61 Å and all at 7.81 Å", "energy_meV_per_magnetic_atom": 1.6}, {"order": "spins opposed in all of the Mn–Mn pairs at 4.03 Å, none at 6.61 Å and half at 7.81 Å", "energy_meV_per_magnetic_atom": 5.8}]}, "ground_state": {"method": "r²SCAN", "program": "dft", "energy_above_hull_meV_per_atom": 44}, "notes_on_the_results": {"notes": ["By their coarse meshes of k-points, the list's energies can be several meV off.", "The magnetic order is undecided, since the lowest states are too close to rank with confidence. One of them has a net moment of 4.7 μB per formula unit, and the values are for another. Spins are parallel out to 4.02 Å, and opposed in all of the Mn–Mn pairs at 6.57 Å and in all at 7.70 Å. The spins form alternating (001) layers, 6.2 Å apart.", "This is the lowest state found from six collinear starts. The list's distances and energies, per Mn, are from rougher runs with fewer k-points, on the structure relaxed from parallel spins. With the two compared states relaxed and with the full k-points, this state lies 2.6 meV per Mn below parallel spins. The list leaves out further states, from +6.7 up."]}}